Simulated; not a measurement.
{"formula": "ScHfNi10", "space_group": "Pmmm", "property": "plasma frequency and Fermi velocity", "method": {"name": "r²SCAN", "program": "The DFT code and BoltzTraP2 26.3.1", "known_error": "In our tests on 28 metals, its plasma frequencies missed the measured ones by 13% in the median and were mostly too high, most of all in the magnets Fe and FeSn, at 1.7 and 2.6 times the measured."}, "notes": ["BoltzTraP2 interpolated the bands from 1578 irreducible k-points. The sums over the Fermi surface are at 300 K, without spin–orbit coupling. The plasma frequency is Drude's, unscreened. All electrons are taken to have one mean free path λ, which isn't calculated. Correlations that make electrons heavier are left out.", "These are the figures of the magnetic order that is given, and can change much with that order."], "caution": "The crystal's structure or ground state is in some doubt; see the notes after the results.", "structure": {"cell": {"a": 3.913, "b": 4.691, "c": 8.122}, "sites": [["Sc", "1a", 0, 0, 0], ["Hf", "1g", 0, 0.5, 0.5], ["Ni", "1d", 0.5, 0, 0.5], ["Ni", "1f", 0.5, 0.5, 0], ["Ni", "2q", 0, 0, 0.3342], ["Ni", "2r", 0, 0.5, 0.1677], ["Ni", "4v", 0.5, 0.2525, 0.2529]], "relaxed_in": "r²SCAN", "starting_structure": "a calculated one from the Alexandria database"}, "values": {"plasma_frequency_eV": 4.07, "rms_fermi_velocity_1e5_m_per_s": 3.41, "resistivity_times_mean_free_path_1e-16_ohm_m2": 11.4, "lowest_plasma_frequency_eV": 3.77, "highest_plasma_frequency_eV": 4.43, "resistivity_times_mean_free_path_along_best_axis_1e-16_ohm_m2": 9.6, "resistivity_times_mean_free_path_along_worst_axis_1e-16_ohm_m2": 13.2, "spin_polarisation_of_current_percent": 10}, "ground_state": {"method": "r²SCAN", "program": "dft", "energy_above_hull_meV_per_atom": 40, "magnetic_order": "ferromagnetic"}, "notes_on_the_results": {"notes": ["The plasma frequency is 4.43 eV along a, 3.99 along b and 3.77 along c, with a root mean square of 4.07.", "The resistivity times λ is 9.60 × 10⁻¹⁶ Ω m² along a, 12.1 along b and 13.2 along c, with a harmonic mean of 11.4.", "The mean plasma frequency is 3.02 eV for the majority spin and 2.74 eV for the minority spin, which add in squares. In these sums the two spins have 0.19 and 0.49 states per eV and atom, with root-mean-square velocities of 4.79 and 2.70 × 10⁵ m/s. With one relaxation time, the current's spin polarisation is 10%, in favour of the majority spin.", "The remaining notes are on the crystal's structure and ground state.", "DFT often gives a metal weak moments that the real one lacks, so this one's may not be real."]}, "run_times": {"this_property": ["r²SCAN single point with band energies, 12 runs (12 atoms, 600 k-points, spin-polarised): from 24 s (bands at 245 k-points) to 2.4 min (bands at 320 k-points) on 16 vCPUs, summing to 11 min.", "BoltzTraP2, band interpolation and Boltzmann transport, 4 runs (12 atoms): from 6 s (24 bands, 245 irreducible k-points) to 22 s (24 bands, 1,578 irreducible k-points) on 4 vCPUs (AMD EPYC), summing to 46 s.", "Together these used 3.0 vCPU-hours."]}}